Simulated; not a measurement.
{"formula": "Ni2AlSi", "space_group": "P2_1", "property": "relaxed structure and formation energy", "method": {"name": "r²SCAN", "program": "dft", "known_error": "On alloys and other crystals with few anions or none in our tests, it missed measured formation enthalpies by 0.05 eV per atom and volumes by 1.5% on average. Its competing phases and elements may have used any of our builds. Put on one zero, their energies agreed within 0.13 meV per atom in nine of ten, but about one magnetic run in fifty ended in another state."}, "notes": ["A learned potential took the relaxation's first steps, and DFT finished it. No distortion of lower symmetry was looked for, except any that an order of spins or orbitals brings, so the crystal may be unstable against one.", "The hull is built from a list of measured and predicted phases of these elements, in the same method. Most of those were relaxed by a learned potential and then loosely by DFT, which in a few left the potential's cell as it was.", "In our tests the cohesive energies of 22 transition metals missed by 0.4 eV per atom on average, and a compound carries its elements' errors in proportion.", "The states at the Fermi level are averaged over about 0.1 eV.", "A label such as Ni1 counts that element's sites, in the structure's order.", "The formation energy is relative to ferromagnetic fcc Ni, fcc Al and diamond Si.", "The relaxed crystal is itself among the listed phases, one from the Materials Project."], "values": {"formation_energy_eV_per_atom": -0.572, "energy_above_hull_meV_per_atom": 12, "cohesive_energy_eV_per_atom": 4.96, "band_gap_eV": 0.0, "states_at_fermi_level_per_eV_per_atom": 0.36, "unenhanced_sommerfeld_coefficient_mJ_per_K2_per_mol_of_atoms": 0.84, "density_g_per_cm3": 6.25, "volume_Å3_per_atom": 11.46, "magnetic_order": "none", "dimensions_of_bonding": 3, "is_polar": true, "nearest_neighbours_Å": {"Ni–Si": 2.29, "Ni–Al": 2.41}, "neighbours": {"Ni1": "4 Si (1 at 2.36, 1 at 2.39 and 2 at 2.46 Å), 3 Al (1 at 2.41 and 2 at 2.43 Å) and 6 Ni at 2.68 to 2.88 Å", "Ni2": "3 Si (1 at 2.29, 1 at 2.37 and 1 at 2.46 Å), 4 Al (1 at 2.42, 1 at 2.45 and 2 at 2.46 Å) and 6 Ni at 2.68 to 2.88 Å", "Al": "7 Ni at 2.41 to 2.46 Å, 4 Si (2 at 2.76, 1 at 2.77 and 1 at 2.79 Å) and 2 Al at 2.77 Å", "Si": "7 Ni at 2.29 to 2.46 Å and 4 Al (2 at 2.76, 1 at 2.77 and 1 at 2.79 Å)"}, "shortest_distances_of_other_pairs_Å": {"Si–Si": 2.85}, "lowest_mixture_of_other_formulas": [{"formula": "Ni4Al3Si", "space_group": "R3", "share_of_atoms": 0.667, "formation_energy_eV_per_atom": -0.63, "structure_is_from": "our own calculations"}, {"formula": "NiSi", "space_group": "Pnma", "share_of_atoms": 0.333, "formation_energy_eV_per_atom": -0.475, "structure_is_from": "the Materials Project"}], "energy_above_that_mixture_meV_per_atom": 6}, "structure": {"cell": {"a": 4.476, "b": 4.536, "c": 4.517, "beta": 91.87}, "sites": [["Ni", "2a", 0.0953, 0, 0.159], ["Ni", "2a", 0.3871, 0.7897, 0.6408], ["Al", "2a", 0.406, 0.2914, 0.847], ["Si", "2a", 0.1012, 0.4876, 0.3396]], "relaxed_in": "r²SCAN", "before_relaxation": {"source": "a calculated one from the Materials Project", "space_group": "P2_1", "cell": {"a": 4.48, "b": 4.53, "c": 4.51, "beta": 91.8}, "sites": [["Ni", "2a", 0.0954, 0, 0.1579], ["Ni", "2a", 0.3876, 0.7914, 0.6404], ["Al", "2a", 0.4055, 0.2932, 0.8473], ["Si", "2a", 0.1012, 0.4881, 0.3402]]}}, "notes_on_the_results": {"notes": ["The crystal lies 12 meV per atom above another structure of this formula, one from Alexandria in space group P6_3/mmc. That structure has a formation energy of −0.584 eV per atom and 12.0 Å³ per atom, and is listed with 8 atoms in its primitive cell. On its own mesh of k-points, that structure's gap is zero in r²SCAN.", "No lower state came from starting with parallel spins."]}, "run_times": {"relaxation_and_ground_state": ["r²SCAN single point, 3 runs (8 atoms): from 10 s (96 k-points, spin-polarised) to 21 s (360 k-points, spin-polarised, light settings) on 4 vCPUs (Intel Xeon), summing to 45 s.", "r²SCAN single point, 2 runs (8 atoms): 6 s (360 k-points, spin-polarised, light settings) and 7 s (972 k-points) on 16 vCPUs (AMD EPYC).", "r²SCAN relaxation (8 atoms, 392 k-points, 5 steps): 35 s on 4 vCPUs (Intel Xeon Platinum 8375C).", "r²SCAN relaxation (8 atoms, 972 k-points, 4 steps): 12 s on 16 vCPUs (AMD EPYC).", "r²SCAN single point with band energies (8 atoms, 490 k-points, bands at 635 k-points): 10 s on 16 vCPUs (AMD EPYC).", "Together these used 15 vCPU-minutes."]}}